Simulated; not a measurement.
{"formula": "VCrRuGa", "space_group": "F-43m", "property": "Bader charges", "method": {"name": "r²SCAN, with Bader's analysis of the density", "program": "our DFT code", "known_error": "In our tests on over 100 crystals, our DFT code's and VASP's mean charges of an element differed by 0.01 e in the median, and by about 0.3 e at most, in perchlorates, where our DFT code's match a calculation with all the electrons."}, "notes": ["A Bader charge is not an oxidation state: in a salt it's usually smaller, and in an alloy it also counts how the atoms share the space.", "Our own script averages the atoms' charges, and gives any maximum of the density on a bond between two like atoms of a non-metal or metalloid to those atoms.", "Electrons between the atoms, as in an electride, count as an atom's unless the density has a maximum there.", "The remaining notes are on the crystal's structure and ground state.", "r²SCAN puts the magnetic metals Cr, Fe and Co too low in energy beside many of their compounds, so one that has been made can seem unstable, most of all where that element is among its competing phases.", "r²SCAN can give a metal moments that are too large, or that the real one lacks, and can choose the wrong order."], "values": {"mean_charges_e": {"V": 0.9, "Cr": 0.4, "Ru": -1.22, "Ga": -0.07}, "mean_basin_volumes_Å3": {"V": 10.3, "Cr": 11.7, "Ru": 18.6, "Ga": 13.1}}, "structure": {"cell": {"a": 5.991}, "sites": [["V", "4a", 0, 0, 0], ["Cr", "4c", 0.25, 0.25, 0.25], ["Ru", "4d", 0.75, 0.75, 0.75], ["Ga", "4b", 0.5, 0.5, 0.5]], "relaxed_in": "r²SCAN", "starting_structure": "a calculated one from the Open Quantum Materials Database"}, "ground_state": {"method": "r²SCAN", "program": "our DFT code", "energy_above_hull_meV_per_atom": 13, "magnetic_order": "ferrimagnetic"}, "run_times": {"this_property": ["Our DFT code, r²SCAN single point with Bader charges (4 atoms, 16×16×16 k-mesh, spin-polarised): 41 s on 4 vCPUs (AMD EPYC)."]}}